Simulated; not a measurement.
{"formula": "Ag2CdSiSe2S2", "space_group": "C2", "property": "quasiparticle band gap", "method": {"name": "G₀W₀ from r²SCAN with the DFT code's correction for the incomplete basis, without phonons or spin–orbit coupling, but for the values that name the coupling", "program": "The DFT code, with the basis correction from", "known_error": "In our tests on 29 compounds of Ag, G₀W₀ from r²SCAN with the basis correction and the self-energy's diagonal alone missed 16 measured band gaps by 0.2 eV on average (by 7% in the median) and by 0.4 at worst, and was too wide in 4 and too narrow in 12. It lay from 0.27 eV below to 0.70 eV above the 13 measured optical gaps, which excitons can lower, and differed from them by 9% in the median. Spin–orbit coupling was included in those tests."}, "notes": ["For the gap with spin–orbit coupling, each band edge is moved as the coupling moves it in r²SCAN.", "Coordinates of k are in the reciprocal axes of the conventional cell."], "caution": "Some of these results are doubtful; see the notes after them.", "structure": {"cell": {"a": 13.061, "b": 5.675, "c": 5.685, "beta": 115.06}, "sites": [["Ag", "4c", 0.2498, 0, 0.2875], ["Cd", "2a", 0, 0.5184, 0], ["Si", "2b", 0, 0.0255, 0.5], ["Se", "4c", 0.1207, 0.7959, 0.8344], ["S", "4c", 0.1065, 0.2337, 0.3819]], "relaxed_in": "r²SCAN", "starting_structure": "a calculated one from the Open Quantum Materials Database"}, "values": {"band_gap_eV": 1.99, "gap_type": "indirect", "valence_top_at": "zone-boundary point k = (0.5, 0.5, −0.5)", "conduction_bottom_at": "Γ", "least_direct_gap_eV": 2.11, "least_direct_gap_at": "Γ", "numerical_error_eV": 0.25, "quasiparticle_weight_at_valence_top": 0.77, "quasiparticle_weight_at_conduction_bottom": 0.8, "gap_between_the_same_states_in_r²SCAN_eV": 1.12, "gap_between_the_same_states_with_bare_exchange_eV": 7.7, "band_gap_with_spin_orbit_eV": 1.96, "valence_top_with_spin_orbit_at": "near k = (0, 0.44, 0.5)", "least_direct_gap_with_spin_orbit_eV": 2.09}, "ground_state": {"method": "r²SCAN", "program": "dft", "energy_above_hull_meV_per_atom": 33, "band_gap_eV": 1.1, "magnetic_order": "none"}, "notes_on_the_results": {"notes": ["In r²SCAN the valence-band top is at a point near k = (0, 0.45, 0.5), where G₀W₀'s band is too near its own top to tell which is higher.", "On 72 k-points, with the screening and the empty bands cut off at 100 eV, G₀W₀'s gap is an unconverged 1.71 eV between the final edge states. Extrapolating the mesh, from 30 and 72 points, changes that by +0.02 eV. The DFT code's own correction for the incomplete basis, taken from two further runs on that finer mesh, one without it and one with it and with the program's own choice of bands and screening cutoff, changes it by +0.26 eV. The numerical error is about ±0.25 eV, mostly from the basis. The basis's share of that error isn't measured for this crystal, but is taken as 40% of the correction, and at least 0.25 eV.", "The compact d levels of Ag converge very slowly with the basis in GW, so where they form a band edge, the gap rests on the DFT code's correction for that basis, and may be off by a few tenths of an eV.", "As is usual, this G₀W₀ takes only the self-energy's diagonal, and linearises the quasiparticle equation. The weights Z are from the runs without the basis correction.", "The DFT code gives the quasiparticle levels and their correction for the basis, and our own scripts extrapolate them in k-points and interpolate them onto a denser mesh of k-points."]}, "run_times": {"this_property": ["G₀W₀@r²SCAN quasiparticle energies with their ground state (8 atoms, 30 k-points, 486 bands, 100 eV screening cutoff): 29 s on 4 vCPUs (AMD EPYC).", "G₀W₀@r²SCAN quasiparticle energies with their ground state (8 atoms, 72 k-points, 486 bands, 100 eV screening cutoff): 35 s on 16 vCPUs (AMD EPYC).", "r²SCAN single point with band energies, 2 runs (8 atoms, 48 k-points): 9 s (bands at 2 k-points) and 13 s (bands at 30 k-points) on 4 vCPUs (AMD EPYC).", "G₀W₀@r²SCAN quasiparticle energies without the basis correction, with their ground state (8 atoms, 72 k-points, 486 bands, 100 eV screening cutoff): 6.6 min on 4 vCPUs (Intel Xeon).", "G₀W₀@r²SCAN quasiparticle energies with the basis correction, with their ground state (8 atoms, 72 k-points, 304 bands, 100 eV screening cutoff): 6.2 min on 4 vCPUs (Intel Xeon).", "r²SCAN+SOC single point with band energies (8 atoms, 48 k-points, with a search for the band edges over many further k-points): 16 s on 16 vCPUs (AMD EPYC).", "Together these used 68 vCPU-minutes."]}}